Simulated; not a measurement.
{"formula": "CaCoSi2O6", "space_group": "C2/c", "property": "surface energy and band edges", "of": {"face": "(0 1 0)", "termination": "half a plane of O, with Ca at 0.42 Å beneath it as cut"}, "method": {"name": "r²SCAN+U (U = 2.3 eV on Co) on a slab", "program": "dft", "known_error": "Magnets with a gap are untested, and on ten faces of other crystals ionisation energies were on average 0.8 eV too low in r²SCAN and 0.4 eV off in HSE06, and up to 1.7 and 1.1 too low. No slab in those tests had a U."}, "notes": ["The slab was started in the crystal's magnetic order, and no other was tried at the face.", "The band edges are the crystal's own, and leave out the face's states in the gap.", "The moments are sizes, for each element's outermost atoms, however deep those lie. Each is within a sphere whose radius is about 0.4 of its atom's shortest bond, so a change in that bond at the face changes the value by that alone.", "The cut leaves half of one plane on each side, and a face that ends in a whole plane can have very different values.", "The cut breaks 8.0 Ca–O (2.34 Å) and 8.0 Co–O (2.07 Å) bonds per nm², for the two new faces together.", "The slab is bare and stoichiometric. A learned potential (PET-OMat) chose its cut and starting positions, from which r²SCAN+U relaxed it, with its middle held. A reconstruction may have been missed.", "The remaining notes are on the crystal's structure and ground state.", "In our tests on oxides, the gap in r²SCAN with a U missed measured ones by 0.5 eV on average, and was about as often too wide as too narrow.", "r²SCAN+U can choose the wrong magnetic order, or give one to a crystal that really has none."], "caution": "Some of these results are doubtful; see the notes after them.", "values": {"surface_energy_J_per_m2": 1.01, "ionisation_energy_eV": 6.43, "electron_affinity_eV": 2.78, "gap_at_face_eV": 3.17, "empty_surface_states_below_conduction_bottom_eV": 0.48, "tensile_surface_stress_averaged_over_directions_N_per_m": 1.2, "outer_atoms_move_out_from_slab_middle_A": {"O": -0.02}, "moment_within_spheres_of_topmost_atoms_μB": {"Co": 2.49}, "their_moment_within_spheres_in_the_crystal_μB": {"Co": 2.63}}, "structure": {"cell": {"a": 9.813, "b": 8.951, "c": 5.262, "beta": 105.63}, "sites": [["Ca", "4e", 0, 0.2017, 0.25], ["Co", "4e", 0, 0.5928, 0.25], ["Si", "8f", 0.2129, 0.0927, 0.768], ["O", "8f", 0.1173, 0.4107, 0.1469], ["O", "8f", 0.1388, 0.249, 0.6766], ["O", "8f", 0.1497, 0.0186, 0.004]], "relaxed_in": "r²SCAN+U (U = 2.3 eV on Co)", "starting_structure": "a measured one from the Crystallography Open Database", "slab": {"atoms": 120, "thickness_A": 26.9, "surface_cell": {"a": 5.26, "b": 9.81, "gamma": 105.5}}}, "ground_state": {"method": "r²SCAN+U", "program": "dft", "energy_above_hull_meV_per_atom": 0, "magnetic_order": "antiferromagnetic"}, "notes_on_the_results": {"notes": ["A calculation of the band edges in HSE06 failed.", "In the slab's middle, the orbitals that have a U started from the crystal's own filling. Near its faces they went on from a thinner slab's, which had started from that too. The free atoms were slightly shaken. Some or all of the outer Co ions ended in another filling than the crystal's. The outer ions' other fillings weren't searched, and one may lie lower."]}, "run_times": {"this_property": ["The learned potential PET-OMat, first guess at the structure, which DFT may not use (40 atoms): 9 s on 4 vCPUs (Intel Xeon).", "The learned potential PET-OMat, screening and relaxations of candidate slabs, 5 runs: from 9 s (at most 96 atoms) to 18 min (at most 200 atoms, 11 faces) on 16 vCPUs (Intel Xeon), summing to 30 min.", "r²SCAN+U relaxation in a fixed cell, 10 runs (spin-polarised): from 73 s (40 atoms, 32 k-points, 5 steps) to 27 min (80 atoms, 8 k-points, cell with vacuum, 13 steps) on 16 vCPUs (AMD EPYC), summing to 75 min.", "r²SCAN+U single point, 13 runs (spin-polarised): from 15 s (40 atoms, 32 k-points) to 5.0 min (120 atoms, 12 k-points, cell with vacuum) on 16 vCPUs (AMD EPYC), summing to 23 min.", "r²SCAN+U single point with band energies, 5 runs (spin-polarised): from 10 s (40 atoms, 16 k-points, bands at 1 k-point) to 8.8 min (120 atoms, 8 k-points, bands at 22 k-points, cell with vacuum) on 16 vCPUs (AMD EPYC), summing to 26 min.", "HSE06 single point with band energies (40 atoms, 16 k-points, bands at 2 k-points, spin-polarised): 74 s on 16 vCPUs (AMD EPYC).", "HSE06 single point, unfinished, 3 runs (80 atoms, spin-polarised, cell with vacuum): from 10 h to 20 h (both of those: 3 k-points) on 16 vCPUs (AMD EPYC), summing to 40 h.", "HSE06 single point, with its SCF unconverged (80 atoms, 6 k-points, spin-polarised, cell with vacuum): 20 min on 16 vCPUs (AMD EPYC).", "Together these used 687 vCPU-hours.", "These runs were for 4 cuts of its faces together."]}}